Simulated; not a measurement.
{"formula": "La2MgAu4Sn3", "space_group": "P-4m2", "property": "relaxed structure and formation energy", "method": {"name": "r²SCAN", "program": "our DFT code", "known_error": "On alloys and other crystals with few anions or none in our tests, it missed measured formation enthalpies by 0.05 eV per atom and volumes by 1.5% on average. Its competing phases and elements may have used any of our builds. Put on one zero, their energies agreed within 0.13 meV per atom in nine of ten, but about one magnetic run in fifty ended in another state."}, "notes": ["A learned potential took the relaxation's first steps, and DFT finished it. No distortion of lower symmetry was looked for, except any that an order of spins or orbitals brings, so the crystal may be unstable against one.", "The values with spin–orbit coupling rest on a further run, with no atom moved. All the others leave it out. In our tests on six compounds, our DFT code and VASP differed by 0.01 eV per atom on average in the coupling's effect on the formation energy.", "The hull is built from a list of measured and predicted phases of these elements, in the same method. Most of those were relaxed by a learned potential and then loosely by DFT, which in a few left the potential's cell as it was.", "In our tests the cohesive energies of 22 transition metals missed by 0.4 eV per atom on average, and a compound carries its elements' errors in proportion.", "The states at the Fermi level are averaged over about 0.1 eV.", "A label such as Au1 counts that element's sites, in the structure's order.", "The formation energy is relative to double hcp La, hcp Mg, fcc Au and grey Sn.", "Our list of phases has no other structure of this formula, so none was compared.", "r²SCAN puts grey tin, the reference for Sn, about 0.1 eV per atom too far below white tin, the metal (against the real difference in Mehl et al., arXiv:2010.07168). So a metal's formation energy can be about 0.1 eV too high for each Sn atom, as our fit to measured intermetallics also finds, with a wide scatter. That changes its energy above the hull only where elemental Sn is a competing phase."], "structure": {"cell": {"a": 4.585, "c": 11.362}, "sites": [["La", "2g", 0, 0.5, 0.2649], ["Mg", "1a", 0, 0, 0], ["Au", "1c", 0.5, 0.5, 0.5], ["Au", "1d", 0, 0, 0.5], ["Au", "2g", 0, 0.5, 0.8681], ["Sn", "1b", 0.5, 0.5, 0], ["Sn", "2g", 0, 0.5, 0.6353]], "relaxed_in": "r²SCAN", "before_relaxation": {"source": "a calculated one from the Alexandria database", "space_group": "P-4m2", "cell": {"a": 4.608, "c": 11.488}, "sites": [["La", "2g", 0, 0.5, 0.2671], ["Mg", "1a", 0, 0, 0], ["Au", "1c", 0.5, 0.5, 0.5], ["Au", "1d", 0, 0, 0.5], ["Au", "2g", 0, 0.5, 0.8679], ["Sn", "1b", 0.5, 0.5, 0], ["Sn", "2g", 0, 0.5, 0.6361]]}}, "values": {"formation_energy_eV_per_atom": -0.729, "energy_above_hull_meV_per_atom": 15, "cohesive_energy_eV_per_atom": 4.03, "band_gap_eV": 0.0, "states_at_fermi_level_per_eV_per_atom": 0.34, "unenhanced_sommerfeld_coefficient_mJ_per_K2_per_mol_of_atoms": 0.81, "density_g_per_cm3": 10.05, "volume_Å3_per_atom": 23.89, "magnetic_order": "none", "formation_energy_with_spin_orbit_eV_per_atom": -0.745, "band_gap_with_spin_orbit_eV": 0.0, "states_at_fermi_level_with_spin_orbit_per_eV_per_atom": 0.34, "dimensions_of_bonding": 3, "is_polar": false, "nearest_neighbours_Å": {"Au–Sn": 2.65, "Mg–Au": 2.74, "La–Sn": 3.43}, "neighbours": {"La": "6 Sn (4 at 3.43 and 2 at 3.78 Å), 8 Au (4 at 3.52 and 4 at 3.58 Å) and 2 Mg at 3.78 Å [1 more Sn at 4.21 Å]", "Mg": "4 Au at 2.74 Å, 4 Sn at 3.24 Å and 4 La at 3.78 Å [distorted cuboctahedron]", "Au1 and Au2": "4 Sn at 2.76 Å, 4 Au at 3.24 Å and 4 La at 3.52 Å", "Au3": "3 Sn (1 at 2.65 and 2 at 2.74 Å), 2 Mg at 2.74 Å and 4 La at 3.58 Å", "Sn1": "4 Au at 2.74 Å, 4 Mg at 3.24 Å and 4 La at 3.78 Å [distorted cuboctahedron]", "Sn2": "5 Au (1 at 2.65 and 4 at 2.76 Å) and 4 La at 3.43 Å"}, "lowest_mixture_of_other_formulas": [{"formula": "LaAu2Sn2", "space_group": "P2_1/m", "share_of_atoms": 0.5, "formation_energy_eV_per_atom": -0.669, "structure_is_from": "our own calculations"}, {"formula": "LaAuSn", "space_group": "P6_3mc", "share_of_atoms": 0.3, "formation_energy_eV_per_atom": -0.956, "structure_is_from": "the Materials Project"}, {"formula": "MgAu", "space_group": "Pm-3m", "share_of_atoms": 0.2, "formation_energy_eV_per_atom": -0.61, "structure_is_from": "the Materials Project"}], "energy_above_that_mixture_meV_per_atom": 15}, "notes_on_the_results": {"notes": ["No lower state came from starting with parallel or opposed spins."]}, "run_times": {"relaxation_and_ground_state": ["The learned potential PET-MAD, first guess at the structure, which DFT may not use (10 atoms): 13 s on 4 vCPUs (AMD EPYC).", "Our DFT code, r²SCAN single point, 9 runs: from 14 s (10 atoms, 128 k-points, light settings) to 61 s (20 atoms, 64 k-points, spin-polarised, light settings) on 4 vCPUs (AMD EPYC), summing to 4.8 min.", "Our DFT code, r²SCAN single point, 2 runs (20 atoms, 64 k-points, spin-polarised, light settings): 22 to 24 s each on 16 vCPUs (AMD EPYC).", "Our DFT code, r²SCAN relaxation (10 atoms, 192 k-points, 5 steps): 12 s on 16 vCPUs (AMD EPYC).", "Our DFT code, r²SCAN single point with band energies (10 atoms, 196 k-points, bands at 101 k-points): 13 s on 16 vCPUs (AMD EPYC).", "Our DFT code, r²SCAN single point with density of states (10 atoms, 147 k-points, 1,176-point k-mesh for the density of states): 19 s on 16 vCPUs (AMD EPYC).", "Our DFT code, r²SCAN+SOC single point with density of states (10 atoms, 147 k-points, 1,176-point k-mesh for the density of states): 40 s on 16 vCPUs (AMD EPYC).", "Together these used 55 vCPU-minutes."]}}